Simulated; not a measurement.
{"formula": "In4Sn3O12", "space_group": "P1", "property": "vacancy", "of": {"defect": "Sn vacancy", "site": ["Sn", "1a", 0.7922, 0.3746, 0.7243], "charge": 0}, "method": {"name": "r²SCAN supercell, relaxed in a fixed cell", "program": "dft", "known_error": "In 25 pure metals the vacancy's energy was 0.3 eV from the measured one on average and up to 1.1 eV off, and five vacancies other than O's in compounds with a gap were 0.2 to 1.1 eV too low; no alloy or metallic compound was checked, and of magnetic compounds only two oxides, whose O vacancies were 0.3 and 0.9 eV too high."}, "notes": ["Those differ slightly, which adds to the error of any difference between the runs, and can by itself fail a check.", "It is in a supercell of 114 atoms that repeats every 11.4 Å.", "In the compound the chemical potential of Sn is at most its element's, and wherever it is lower, the vacancy costs less by as much.", "Only the neutral defect was calculated, though in a crystal with a gap a charged one may cost less.", "An element's sites are numbered in the order in which the structure lists them.", "The values leave out spin–orbit coupling.", "The remaining notes are on the crystal's structure and ground state.", "The gap of an oxide of Zn, Cd, In or tetravalent Sn in r²SCAN is often half the real one."], "structure": {"cell": {"a": 6.184, "b": 6.242, "c": 6.273, "alpha": 99.47, "beta": 99.46, "gamma": 99.46}, "sites": [["In", "1a", 0, 0, 0], ["In", "1a", 0.0924, 0.5525, 0.2547], ["In", "1a", 0.5343, 0.2897, 0.18], ["In", "1a", 0.7058, 0.8153, 0.4666], ["Sn", "1a", 0.2558, 0.0831, 0.5444], ["Sn", "1a", 0.3968, 0.6902, 0.8627], ["Sn", "1a", 0.7922, 0.3746, 0.7243], ["O", "1a", 0.0781, 0.5859, 0.9063], ["O", "1a", 0.2159, 0.2647, 0.294], ["O", "1a", 0.3022, 0.7595, 0.5544], ["O", "1a", 0.3403, 0.0032, 0.9568], ["O", "1a", 0.4521, 0.373, 0.7511], ["O", "1a", 0.478, 0.6252, 0.1739], ["O", "1a", 0.574, 0.105, 0.4609], ["O", "1a", 0.7147, 0.7684, 0.8058], ["O", "1a", 0.8106, 0.2736, 0.0248], ["O", "1a", 0.8144, 0.4975, 0.4479], ["O", "1a", 0.9856, 0.1179, 0.6822], ["O", "1a", 0.9841, 0.8667, 0.2874]], "relaxed_in": "r²SCAN", "starting_structure": "a calculated one from the Materials Project"}, "values": {"formation_energy_with_its_atom_put_in_its_element_eV": 9.28, "the_same_with_no_atom_moved_eV": 12.55, "element_as": "grey Sn (space group Fd-3m)", "change_of_net_moment_muB": 2.0}, "ground_state": {"method": "r²SCAN", "program": "dft", "energy_above_hull_meV_per_atom": 40, "magnetic_order": "none"}, "notes_on_the_results": {"notes": ["Of the sites that DFT relaxed, the cheapest is Sn3.", "Relaxing moves the nearest atoms: 6 O by between 0.95 Å inwards and 0.29 Å outwards. The distances that shorten by 0.4 Å or more, to under 3.6 Å, are 1 O–O from 2.98 to 1.21 Å, 1 In–O from 2.80 to 2.35 Å, 1 In–O from 3.91 to 3.36 Å, 1 In–O from 4.08 to 3.46 Å, 1 O–Sn from 3.98 to 3.47 Å, 1 O–O from 2.95 to 2.52 Å and 2 more, which may include new bonds.", "The crystal's gap in r²SCAN is 1.79 eV, and the vacancy leaves 2.0 electrons in it, about 0.4 eV above the valence band. Further filled levels lie up to about 0.2 eV above the valence band.", "A learned potential (PET-OMat) gave DFT its first guesses. It also pushed the atoms around this vacancy to look for other minima, and the lowest that it reached in that way led DFT to a higher form. 18 further starting structures for DFT had a new bond or two between the vacancy's anions. Those gave no clearly lower form. Each guess in which two O had paired was also relaxed with spin on them from its first step. That gave the lowest form. Such a search can miss a still lower form. Also relaxed: Sn1 from a starting structure with spin from the first step on a guess's pair of O, 0.30 eV higher (its largest move is O's 1.32 Å, its shortest new contact is O–O at 1.21 Å and its highest filled level lies about 0.5 eV above the valence band); Sn2 from a pushed guess, 0.39 eV higher (its largest move is O's 1.89 Å, its shortest new contact is O–O at 1.43 Å and its highest filled level lies about 1.0 eV above the valence band); Sn1 from a pushed guess, 0.42 eV higher (its largest move is O's 1.47 Å, its shortest new contact is O–O at 1.44 Å and its highest filled level lies about 0.8 eV above the valence band); Sn2 from a starting structure with spin from the first step on a guess's pair of O, 0.44 eV higher; Sn3 from a pushed guess, 0.63 eV higher; Sn1 from a starting structure with bonded anions, 0.82 eV higher; Sn2 from a starting structure with bonded anions, 1.06 eV higher; Sn3 from a starting structure with bonded anions, 1.09 eV higher; Sn3 from a starting structure with bonded anions, 1.12 eV higher; Sn2 from a starting structure with bonded anions, 1.23 eV higher; Sn3 from a starting structure with bonded anions, 1.39 eV higher; Sn2 from a starting structure with bonded anions, 1.41 eV higher; and 12 more. Part of that comparison is only on the relaxation's coarser k-points."]}, "run_times": {"this_property": ["The learned potential PET-OMat, relaxations of a supercell with a vacancy (113 atoms, 3 defect positions): 3.2 min on 16 vCPUs (AMD EPYC).", "r²SCAN relaxation in a fixed cell, 32 runs (113 atoms, 4 k-points): from 54 s (6 steps) to 6.0 min (spin-polarised, 12 steps) on 16 vCPUs, summing to 71 min.", "r²SCAN relaxation in a fixed cell (114 atoms, 4 k-points, 5 steps): 2.4 min on 4 vCPUs (Intel Xeon).", "r²SCAN single point, 53 runs (113 atoms): from 29 s (4 k-points) to 1.9 min (4 k-points, spin-polarised) on 16 vCPUs, summing to 48 min.", "r²SCAN single point, 6 runs: from 14 s (19 atoms, 24 k-points) to 5.0 min (113 atoms, 4 k-points, spin-polarised) on 4 vCPUs, summing to 18 min.", "r²SCAN single point, 3 runs (113 atoms, 4 k-points, spin-polarised): 4.0 to 12 min each on 16 vCPUs, summing to 22 min.", "Together these used 40 vCPU-hours.", "Its runs, timed or not, include those on the perfect crystal, but not any shared ones behind its element's energy."]}}